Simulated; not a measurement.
{"formula": "K3VO3S", "space_group": "P2_1/m", "property": "relaxed structure and formation energy", "method": {"name": "r²SCAN", "program": "dft", "known_error": "On oxides and halides in our tests, it missed measured formation enthalpies by 0.07 eV per atom and volumes by 1% on average. Its competing phases and elements may have used one too. Put on one zero, their energies agreed within 0.13 meV per atom in nine of ten, but about one magnetic run in fifty ended in another state."}, "notes": ["A learned potential took the relaxation's first steps, and DFT finished it. No distortion of lower symmetry was looked for, except any that an order of spins or orbitals brings, so the crystal may be unstable against one.", "The hull is built from a list of measured and predicted phases of these elements, in the same method. Most of those were relaxed by a learned potential and then loosely by DFT, which in a few left the potential's cell as it was.", "In our tests the cohesive energies of 22 transition metals missed by 0.4 eV per atom on average, and a compound carries its elements' errors in proportion.", "A label such as K1 counts that element's sites, in the structure's order.", "The formation energy is relative to bcc K, bcc V, O₂ molecules and orthorhombic S₈.", "Our list of phases has no other structure of this formula, so none was compared.", "In a chromate or an alkali metal's vanadate, the gap in r²SCAN can be too wide, as four were by 15 to 23% in our tests."], "values": {"formation_energy_eV_per_atom": -2.171, "energy_above_hull_meV_per_atom": 0, "cohesive_energy_eV_per_atom": 4.51, "band_gap_eV": 3.41, "gap_is_direct": false, "least_direct_gap_eV": 3.46, "density_g_per_cm3": 2.49, "volume_Å3_per_atom": 20.67, "magnetic_order": "none", "dimensions_of_bonding": 3, "is_polar": false, "nearest_neighbours_Å": {"V–O": 1.69, "V–S": 2.24, "K–O": 2.62}, "neighbours": {"K1": "4 O (2 at 2.73 and 2 at 2.89 Å), 3 S (1 at 3.21 and 2 at 3.44 Å) and 1 V at 3.34 Å [1 more S at 4.11 Å]", "K2": "5 O (3 at 2.83 and 2 at 2.97 Å) and 1 S at 3.24 Å", "K3": "3 O (1 at 2.62 and 2 at 2.65 Å) and 3 S (1 at 3.22 and 2 at 3.43 Å)", "V": "3 O at 1.69 Å and 1 S at 2.24 Å [VO₃S tetrahedron]", "O1 and O2": "1 V at 1.69 Å and 4 K at 2.62 to 2.97 Å", "S": "1 V at 2.24 Å and 7 K at 3.21 to 3.44 Å"}, "shortest_distances_of_other_pairs_Å": {"K–K": 3.53}, "lowest_mixture_of_other_formulas": [{"formula": "K3VO2S2", "space_group": "P2_1/c", "share_of_atoms": 0.5, "formation_energy_eV_per_atom": -1.925, "structure_is_from": "the Materials Project"}, {"formula": "K3VO4", "space_group": "Pnma", "share_of_atoms": 0.5, "formation_energy_eV_per_atom": -2.372, "structure_is_by_analogy": true}], "energy_above_that_mixture_meV_per_atom": -22}, "structure": {"cell": {"a": 6.595, "b": 5.872, "c": 8.77, "beta": 103.12}, "sites": [["K", "2e", 0.1865, 0.25, 0.0313], ["K", "2e", 0.2551, 0.25, 0.4996], ["K", "2e", 0.7194, 0.25, 0.223], ["V", "2e", 0.8019, 0.25, 0.709], ["O", "2e", 0.6891, 0.25, 0.5157], ["O", "4f", 0.0485, 0.5161, 0.2425], ["S", "2e", 0.5556, 0.25, 0.8475]], "relaxed_in": "r²SCAN", "before_relaxation": {"source": "a calculated one from the Materials Project", "space_group": "P2_1/m", "cell": {"a": 6.707, "b": 5.994, "c": 8.864, "beta": 102.64}, "sites": [["K", "2e", 0.1872, 0.25, 0.032], ["K", "2e", 0.2533, 0.25, 0.5032], ["K", "2e", 0.7191, 0.25, 0.2217], ["V", "2e", 0.804, 0.25, 0.7091], ["O", "2e", 0.6926, 0.25, 0.5145], ["O", "4f", 0.0459, 0.5161, 0.2423], ["S", "2e", 0.558, 0.25, 0.8476]]}}, "notes_on_the_results": {"notes": ["The relaxed crystal is itself among the listed phases, one from the Materials Project, and the Materials Project or the COD lists a sample in its space group.", "No moments survive from a start with parallel spins.", "The band gap is indirect, from the zone-boundary point k = (0.5, 0, −0.5) to Γ. The least direct gap lies at Γ. Here k is in the reciprocal axes of the conventional cell."]}, "run_times": {"relaxation_and_ground_state": ["r²SCAN single point (16 atoms, 36 k-points, spin-polarised): 21 s on 4 vCPUs (AMD EPYC).", "r²SCAN single point (16 atoms, 120 k-points): 9 s on 16 vCPUs (AMD EPYC).", "r²SCAN relaxation (16 atoms, 36 k-points, 7 steps): 14 s on 16 vCPUs (AMD EPYC).", "r²SCAN single point with band energies (16 atoms, 36 k-points, bands at 75 k-points): 16 s on 16 vCPUs (AMD EPYC).", "r²SCAN single point with band energies, 2 runs (16 atoms, 36 k-points): 13 s (bands at 8 k-points) and 17 s (bands at 27 k-points) on 4 vCPUs (AMD EPYC).", "Together these used 14 vCPU-minutes."]}}